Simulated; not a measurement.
{"step": "HCOOH* → HCOO* + H*", "covered_by": "Br*, 7 in the cell, or 6.3 a nm²", "face": "Mo(321)", "about": "Part of a network of reactions for the thermal atomic layer deposition of Mo on itself. The slab was cut from the crystal at rev-vdW-DF2's lattice (a = 3.149 Å), and is 8.2 Å thick, with its lowest 45% of atoms held. It has narrow (110) terraces, between close-packed steps. In rev-vdW-DF2's tests of this slab with Cl, CO and an adatom, a finer k-mesh than the energies' moved an energy of adsorption by up to 0.02 eV (0.9%), a wider cell (where the site was the same) by 0.010 eV (0.5%), and more held layers by 0.007 eV (0.4%), where the percentages are of those energies' mean size.", "method": "Plane-wave PAW DFT in our DFT code. rev-vdW-DF2 made the structures and vibrations, from starts that learned potentials proposed, and r²SCAN+rVV10, optB88-vdW and RPBE are single points on those structures. optB88-vdW is close kin to rev-vdW-DF2, so their agreement shows little. RPBE has no dispersion, so it binds large fragments too weakly, to the slab and to each other. A star marks what is adsorbed. Energies are electronic, with no zero-point energy unless they say so. PET-MAD ran with D3 dispersion. The slab is Mo66, with its lowest 30 atoms held, in a cell of 1.11 nm² by 25 Å, with a dipole correction. Its k-mesh is 2×2 shifted for structures and 3×3 for energies, which are extrapolated from a Gaussian smearing of 0.2 eV. Each energy had a search for lower electronic states. rev-vdW-DF2's also tested for a magnet, and the other methods have spin only where it found one. In a bond or a structure the slab's atoms are marked (s) and the layer's (l), and z is from the slab's highest atom under the layer alone. Atoms count as bonded within 1.22 times the sum of their covalent radii plus 0.1 Å, and hollows of different stacking aren't told apart. Wavenumbers are with the slab held still, so by the reduced mass the stretch of a bond to one of its atoms is too low, by up to about half where that atom is much the lighter. The layer is held still too, so the stretch of a heavy atom's bond to one of its light atoms can be several times too low. The layer's copies are spectators, and whatever the equation names is added to them. Every structure has that same count, which stay whole on the slab but are arranged anew, and its energy is taken against the layer alone, as its own search arranged it, which needn't be the lowest way. What is added can squeeze the spectators into the rest of a small cell, which can cost more than on a wide face at this coverage. Only a metal atom that is added, bare or in a complex, may bond to spectators, and not if one of its ligands is their like. Any other bond to one counts as another species, and so as another step. Whether such a layer would form, or last at a process's temperature, isn't tested here. Each reactant and product is at its lowest found, in a cell of its own with the whole layer.", "the_layer_alone_in_rev-vdW-DF2": {"copies_by_their_bonds": {"Br to 3 Mo": 4, "Br to 2 Mo": 3}}, "search": "The learned potential PET-MAD began 18 scans and 40 guesses with the bonds half made, tried tops in 64 further arrangements of the spectators, and refined the lowest. DFT tried 2 of its lowest paths, and a lower one may exist. Moves between sites, of the spectators too, are taken to be faster than the step.", "known_errors": ["Against 15 barriers of small molecules on Ru, Rh, Ir and NiAl, derived from measurements (three are those of functionals that match molecular beams, one of them RPBE), the mean absolute error was 0.41 eV (46% of the mean size) in rev-vdW-DF2, 0.50 (55%) in r²SCAN+rVV10, 0.35 (39%) in optB88-vdW and 0.16 (18%) in RPBE. On average rev-vdW-DF2 put the 7 from the gas 0.56 eV (77%) too low, the 5 splittings on the surface 0.29 eV (31%) too low and the 3 recombinations 0.28 eV (22%) too high. In rev-vdW-DF2, 29 differences between them of over 0.2 eV (0.87 on average) were 58% off, and 86% had the right sign. So rev-vdW-DF2 missed our pass mark (0.2 eV and 25%, with differences under 50% off and 85% right in sign). RPBE met it. Trends between faces are barely tested. No measured case had a halogen, a precursor or a large ligand, or was on Mo or a silicide.", "That check is of clean faces. Among spectators only two values were checked, water's binding among O on Ru and CO's barrier to burning among O on Rh (with 0.44 of a layer, against the measured 0.5), and the mean absolute error was 0.18 eV (20% of the mean size) in rev-vdW-DF2, 0.33 (37%) in r²SCAN+rVV10, 0.18 (21%) in optB88-vdW and 0.27 (30%) in RPBE. These are too few for a pass.", "A lower arrangement may exist. A fragment that is no step's reactant has seldom had such a start.", "Of 161 random states and tops on covered faces, a search twice as long from another seed found one lower by over 0.1 eV for 29 (18%), by 1.12 eV at most, and only a higher one for 25. It found one for 1 of the 2 that had none.", "In 14 random cases with no spin in the narrower cells, VASP's r²SCAN+rVV10 gave the saddles' heights over their two ends within 0.008 eV of this program's on average (1.0% of their mean size), and 0.04 eV at worst."], "outcome": "The top is a saddle that was converged on DFT's forces, with a negative curvature along its mode. DFT relaxations from its two sides gave the structures before and after it. Those could stop at 0.05 eV/Å, so either may be a shelf and no true minimum.", "top_above_the_reactants_eV": {"covered": {"rev-vdW-DF2": 0.33, "r²SCAN+rVV10": 0.41, "optB88-vdW": 0.28, "RPBE": 0.03, "range": "0.38 eV, 145% of their mean size (0.13 eV without RPBE)"}, "clean": {"rev-vdW-DF2": 0.6, "r²SCAN+rVV10": 0.63, "optB88-vdW": 0.69, "RPBE": 1.07}}, "top_above_the_free_molecule_eV": {"covered": {"rev-vdW-DF2": -0.58, "r²SCAN+rVV10": -0.8, "optB88-vdW": -0.58, "RPBE": 0.45, "range": "1.25 eV, 207% of their mean size (0.22 eV without RPBE)", "signs": "differ, but only by RPBE's"}, "clean": {"rev-vdW-DF2": -1.16, "r²SCAN+rVV10": -1.42, "optB88-vdW": -1.07, "RPBE": 0.0}}, "top_above_the_products_eV": {"covered": {"rev-vdW-DF2": 1.37, "r²SCAN+rVV10": 1.45, "optB88-vdW": 1.42, "RPBE": 1.27, "range": "0.18 eV, 13% of their mean size (0.08 eV without RPBE)"}, "clean": {"rev-vdW-DF2": 2.0, "r²SCAN+rVV10": 2.12, "optB88-vdW": 2.18, "RPBE": 2.55}}, "reaction_energy_eV": {"covered": {"rev-vdW-DF2": -1.05, "r²SCAN+rVV10": -1.03, "optB88-vdW": -1.14, "RPBE": -1.24, "range": "0.21 eV, 19% of their mean size (0.11 eV without RPBE)", "signs": "agree"}, "clean": {"rev-vdW-DF2": -1.4, "r²SCAN+rVV10": -1.49, "optB88-vdW": -1.49, "RPBE": -1.48}}, "rise_of_the_top_from_the_clean_face_eV": {"rev-vdW-DF2": 0.58, "r²SCAN+rVV10": 0.62, "optB88-vdW": 0.49, "RPBE": 0.45, "range": "0.17 eV, 32% of their mean size (0.13 eV without RPBE)", "signs": "agree"}, "rates": {"about": "By transition-state theory, at kT/h over the highest in free energy of the top and the two sides, with no tunnelling, diffusion or count of equivalent paths. Where two fragments meet, a constant is per site, and is to be multiplied by both coverages. The adsorbate's atoms vibrate harmonically on a rigid slab, with imaginary modes and those under 50 cm⁻¹ raised to that, which understates the entropy of what is loosely bound. They leave out the layer's own vibrations and the entropy of its arrangements.", "°C": [200, 300, 400], "forward": {"rev-vdW-DF2_zero_point_change_to_the_top_eV": -0.13, "rev-vdW-DF2_prefactor_over_the_top_at_300_°C_per_s": "3.2e+13", "log10_rate_constant_per_s": {"rev-vdW-DF2": [11.3, 11.8, 12.1], "r²SCAN+rVV10": [10.4, 11.0, 11.4], "optB88-vdW": [11.8, 12.1, 12.4], "RPBE": [13.0, 13.1, 13.1], "range": [2.6, 2.1, 1.7], "range_without_RPBE": [1.4, 1.1, 1.0]}}, "backward": {"rev-vdW-DF2_zero_point_change_to_the_top_eV": -0.07, "rev-vdW-DF2_prefactor_over_the_top_at_300_°C_per_s": "1.1e+13", "log10_rate_constant_per_s": {"rev-vdW-DF2": [-0.9, 1.6, 3.4], "r²SCAN+rVV10": [-1.7, 0.9, 2.8], "optB88-vdW": [-1.4, 1.2, 3.0], "RPBE": [-1.3, 1.2, 2.9], "range": [0.8, 0.7, 0.6], "range_without_RPBE": [0.8, 0.7, 0.6]}}, "from_the_gas": {"about": "Of an ideal gas that is trapped at every collision, and then either leaves or takes this step, on 15 sites a nm². It assumes a free way to where the path begins, which may be a ready hole in the layer, so the real chance may be orders of magnitude lower.", "collisions_per_site_and_s_at_10_Pa": [12000.0, 11000.0, 10000.0], "log10_chance_per_collision_if_the_way_in_is_free": {"rev-vdW-DF2": [0.0, 0.0, -0.1], "r²SCAN+rVV10": [0.0, 0.0, 0.0], "optB88-vdW": [0.0, 0.0, -0.1], "RPBE": [-9.6, -8.7, -8.0], "range": [9.6, 8.7, 8.0], "range_without_RPBE": [0.0, 0.0, 0.1]}}}, "in_rev-vdW-DF2": {"apart": {"HCOOH*": "O to 3 Mo; C to 2 Mo; O to 1 Mo", "H*": "H to 3 Mo", "HCOO*": "O to 1 Mo (×2)"}, "along_the_path": {"before": {"eV_against_the_top_on_the_structures_mesh": -0.11, "parting_O4–H5_Å": 1.01, "bonded": "O to 2 Mo"}, "top": {"eV_against_the_top_on_the_structures_mesh": 0.0, "parting_O4–H5_Å": 1.23, "bonded": "O to 2 Mo"}, "after": {"eV_against_the_top_on_the_structures_mesh": -0.9, "parting_O4–H5_Å": 2.6, "bonded": "O to 2 Mo; H to 2 Mo"}}, "at_the_top": {"bonds_to_the_slab_Å": {"O1–Mo(s)": [2.18, 2.28]}, "own_bonds_Å": {"O1–C2": 1.28, "C2–H3": 1.1, "C2–O4": 1.26, "O4–H5": 1.23}, "bader_charge_e": -0.4, "bader_charges_e": {"O1": -1.19, "C2": 1.53, "H3": 0.11, "O4": -1.07, "H5": 0.22}, "work_function_eV": {"the_layer_alone": 4.72, "with_it": 4.42}, "wavenumbers_cm-1": "1122i 105 123 180 239 312 352 689 729 936 1153 1269 1309 1540 3008", "to_the_nearest_spectators_Å": ["H5–Br(l) 2.90", "O1–Br(l) 3.06", "O1–Br(l) 3.08"], "structure_Å": "O1 0.00 0.00 1.80; C2 -0.71 -0.75 2.56; H3 -1.13 -0.30 3.47; O4 -0.97 -1.96 2.31; H5 -0.72 -2.14 1.11; Mo(s) -0.90 1.10 0.01; Mo(s) 1.03 -0.81 0.06; Br(l) -0.02 -4.94 0.93; Br(l) 2.59 -1.59 2.13; Br(l) -1.52 2.66 2.06"}}, "notes": ["In RPBE the reactant lies above the free molecule at this structure, so barriers and rates from that state mean little there."], "doubts": ["The barrier to getting through the layer from the gas has no estimate here, and may be what limits this step."], "run_times": ["a search for a fragment's layers with the learned potential PET-MAD (80 atoms): 1,200 s on 16 vCPUs (AMD EPYC).", "anneals by molecular dynamics, and relaxations with a learned potential, and not DFT (73 atoms): 96 s on one shared H100.", "relaxations with a learned potential, and not DFT (73 atoms): 1 s on one shared H100.", "rev-vdW-DF2 relaxation of a slab in our DFT code, 4 runs (73 atoms): 66 to 90 s each on 16 vCPUs (AMD EPYC).", "rev-vdW-DF2 single point on a slab in our DFT code, with a search for lower electronic states, 3 runs (73 to 78 atoms): 28 to 757 s each on 16 vCPUs (AMD EPYC, Intel Xeon).", "a search for a fragment's poses with the learned potential PET-MAD (71 atoms): 361 s on 16 vCPUs (Intel Xeon).", "a search for a step's saddles with the learned potential PET-MAD, 2 runs (71 to 78 atoms): 814 to 892 s each on 16 vCPUs (Intel Xeon).", "a search for a fragment's poses among spectators with the learned potential PET-MAD (78 atoms): 412 s on 16 vCPUs (AMD EPYC).", "rev-vdW-DF2 search for a saddle and its ends in our DFT code, with the learned potential PET-MAD choosing the steps (78 atoms): 655 s on 16 vCPUs (Intel Xeon).", "r²SCAN+rVV10 single point on a slab in our DFT code, with a search for lower electronic states, 2 runs (73 to 78 atoms): 178 to 186 s each on 16 vCPUs (AMD EPYC).", "optB88-vdW single point on a slab in our DFT code, with a search for lower electronic states, 2 runs (73 to 78 atoms): 58 to 85 s each on 16 vCPUs (AMD EPYC, Intel Xeon).", "RPBE single point on a slab in our DFT code, with a search for lower electronic states, 2 runs (73 to 78 atoms): 48 to 97 s each on 16 vCPUs (AMD EPYC).", "rev-vdW-DF2 force constants of an adsorbate by finite differences in our DFT code (78 atoms): 970 s on 16 vCPUs (Intel Xeon)."]}